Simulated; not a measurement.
{"formula": "Ca5CuO6", "space_group": "C2/m", "property": "Bader charges", "method": {"name": "r²SCAN+U (U = 3 eV on Cu), with Bader's analysis of the density", "program": "our DFT code", "known_error": "In our tests on over 100 crystals, our DFT code's and VASP's mean charges of an element differed by 0.01 e in the median, and by about 0.3 e at most, in perchlorates, where our DFT code's match a calculation with all the electrons."}, "notes": ["A Bader charge is not an oxidation state: in a salt it's usually smaller, and in an alloy it also counts how the atoms share the space.", "Our own script averages the atoms' charges, and gives any maximum of the density on a bond between two like atoms of a non-metal or metalloid to those atoms.", "The remaining notes are on the crystal's structure and ground state.", "In our tests on ten oxides and oxychlorides of divalent Cu, the gap in r²SCAN with a U missed measured ones by 0.4 eV on average, and was from 1.0 too narrow to 0.4 too wide.", "r²SCAN+U can choose the wrong magnetic order, or give one to a crystal that really has none."], "values": {"mean_charges_e": {"Ca": 1.52, "Cu": 1.1, "O": -1.45}, "mean_basin_volumes_Å3": {"Ca": 11.4, "Cu": 11.1, "O": 14.8}}, "structure": {"cell": {"a": 5.714, "b": 10.104, "c": 5.705, "beta": 107.72}, "sites": [["Ca", "2a", 0, 0, 0], ["Ca", "4g", 0, 0.3359, 0], ["Ca", "4h", 0, 0.1696, 0.5], ["Cu", "2d", 0, 0.5, 0.5], ["O", "4i", 0.2743, 0, 0.7229], ["O", "8j", 0.2435, 0.1659, 0.2433]], "relaxed_in": "r²SCAN+U (U = 3 eV on Cu)", "starting_structure": "a calculated one from the Alexandria database"}, "ground_state": {"method": "r²SCAN+U", "program": "our DFT code", "energy_above_hull_meV_per_atom": 79, "magnetic_order": "antiferromagnetic"}, "run_times": {"this_property": ["Our DFT code, r²SCAN+U single point with Bader charges (24 atoms, 147 k-points, spin-polarised): 43 s on 16 vCPUs (AMD EPYC)."]}}